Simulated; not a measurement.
{"formula": "Sc2RhAg", "space_group": "Fm-3m", "property": "orbital make-up of the electronic states", "method": {"name": "r²SCAN, with Löwdin's projections of the states", "program": "our DFT code", "known_error": "In our tests on 61 crystals, our DFT code and VASP agreed within 0.05 eV on a centre and 1 point on a share nine times in ten, but another choice of orbitals often changes a share by 10 to 60% of itself, and typically moves a centre by 0.1 eV, or by 0.3 for an early metal's d and 0.7 for a metal's p."}, "notes": ["Our DFT code projects the states on free atoms' orbitals, made orthogonal by Löwdin's method, and our own script averages over energy, so counts and shares are approximate.", "A shell's centre is the mean energy of the middle 80% of its filled states, over all its element's atoms, and its marks are the means around their 10% and 90% points. Its count includes its share of the bonds, so a formally empty shell has one too.", "Energies are from the Fermi level, and states are counted down to −12 eV, or −17 for Sc 3d. A shell may have gaps between its marks, so its centre is a mean and needn't be a level. Weight in a distant band can pull a mark far out, and the centre too.", "Densities of states are of both spins, and are converged to about 5%, except beside narrow peaks and in dips. Those at the Fermi level are averaged over about 0.1 eV, so beside a steep edge they take in its tail.", "The rest of the states lies in shells that aren't named, such as most elements' outer s, or in no orbital, as between the atoms. Most metals' empty p shells aren't projected on, so their neighbours' counts and shares take in part of that weight.", "The d shell of Sc is wide enough to take in part of the neighbours' states, so its weight in the filled states and at the Fermi level can be too high."], "caution": "The crystal's structure or ground state is in some doubt; see the notes after the results.", "structure": {"cell": {"a": 6.618}, "sites": [["Sc", "8c", 0.25, 0.25, 0.25], ["Rh", "4a", 0, 0, 0], ["Ag", "4b", 0.5, 0.5, 0.5]], "relaxed_in": "r²SCAN", "starting_structure": "a calculated one from the Alexandria database"}, "values": {"filled_shells": {"Sc 3d": {"electrons_per_atom": 1.8, "centre_eV": -2.15, "lower_mark_eV": -5.1, "upper_mark_eV": -0.3}, "Rh 4d": {"electrons_per_atom": 8.5, "centre_eV": -2.61, "lower_mark_eV": -3.5, "upper_mark_eV": -1.8}, "Ag 4d": {"electrons_per_atom": 9.7, "centre_eV": -5.71, "lower_mark_eV": -5.9, "upper_mark_eV": -5.0}}, "states_at_the_fermi_level_per_eV_per_atom": 0.62, "mean_states_per_eV_per_atom_in_ranges_from_the_fermi_level": {"−1.5 to 0 eV": 0.48, "−0.3 to 0 eV": 0.65, "0 to 0.3 eV": 0.65, "0 to 1.5 eV": 1.03}, "shares_at_the_fermi_level_percent": {"Sc 3d": 53, "Rh 4d": 15, "Ag 4d": 3, "the rest": 29}, "states_at_the_fermi_level_per_eV_per_atom_of_its_element": {"Sc 3d": 0.66, "Rh 4d": 0.38, "Ag 4d": 0.08}}, "ground_state": {"method": "r²SCAN", "program": "our DFT code", "energy_above_hull_meV_per_atom": 47, "magnetic_order": "none"}, "notes_on_the_results": {"notes": ["Within 1.5 eV of the Fermi level the density of states, per eV and atom and averaged over about 0.1 eV, is highest (1.81) at the upper end of that range. Within 1.5 eV of the Fermi level it is lowest (0.25) at −1.00 eV.", "The remaining notes are on the crystal's structure and ground state.", "Another structure of this formula, one from Alexandria in space group P4/mmm, lies 35 meV per atom below the crystal."]}, "run_times": {"this_property": ["Our DFT code, r²SCAN single point with density of states (4 atoms, 9×9×9 k-mesh, 17×17×17 k-mesh for the density of states): 11 s on 4 vCPUs (AMD EPYC)."]}}